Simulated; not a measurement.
{"formula": "Gd3AlCrS7", "space_group": "P1", "property": "lattice thermal conductivity", "of": {"temperature_K": 600}, "method": {"name": "the phonons' Boltzmann equation with three-phonon, four-phonon and isotope scattering but none by spins, and wave-like tunnelling between branches, on forces from r²SCAN", "program": "The DFT code, phono3py 4.13 and FourPhonon 1.3, with our own scripts for the force constants", "known_error": "In our test of r²SCAN near 300 K on 7 crystals with such strongly damped phonons, it was typically a factor of 1.4 from the measured value, and mostly too low. None of those was a metal or a magnet, or held hydrogen."}, "notes": ["The crystal is taken as perfectly ordered, and any mixing of its elements on one kind of site, as in a solid solution, would usually lower the conductivity, and greatly if their masses differ widely.", "The conductivity is a mean over directions, for the perfect lattice as it is at 0 K, whether or not that survives to this temperature.", "The force constants were fitted to the forces in 296 randomly displaced supercells, with Born charges found by perturbation theory with PBEsol+U, on the crystal as relaxed in that, with a U of 2.8 eV on Cr.", "The forces are those of the ferrimagnetic state that was calculated, at 0 K. Heat that the spins carry is left out, and so is their scattering of phonons. That scattering would lower the lattice's part, above all where the spins are disordered. In our test at 300 K, MnF₂, MnO and MnTe, and NiO and Fe₂O₃ with a U, came out at 0.7 to 1.4 times their measured conductivities, but Cr₂O₃ at 3.4 times.", "The strongest bonds set the cubic forces' share, which says little of a loosely held atom.", "The carriers' medians are weighted by the heat that each mode carries, and that of the free path needn't be the product of the other two. These medians follow whichever modes still carry the heat, so more scattering can raise them.", "Branches are counted from the lowest at each wavevector.", "The phonons' mesh has 225 wavevectors, and a listed mode's share of the heat is that of all its equivalent wavevectors together. The modes nearest Γ also stand for the longer waves that the mesh misses, so their shares, and those of the lowest frequencies, depend on the mesh.", "Tunnelling between branches is in the conductivity, and is left out of the shares of the heat and of the medians.", "An element's sites are numbered in the order in which the structure lists them.", "The heat capacity and the diffusivity too are the vibrations' alone.", "Wavevectors q are in the reciprocal axes of the conventional cell.", "The remaining notes are on the crystal's structure and ground state.", "r²SCAN can choose the wrong magnetic order, or give one to a crystal that really has none.", "r²SCAN puts the magnetic metals Cr, Fe and Co too low in energy beside many of their compounds, so this crystal's energy above the hull may be too high."], "caution": "Some of these results are doubtful; see the notes after them.", "structure": {"cell": {"a": 6.152, "b": 9.715, "c": 9.724, "alpha": 119.65, "beta": 90.39, "gamma": 90.67}, "sites": [["Gd", "1a", 0, 0, 0], ["Gd", "1a", 0.0016, 0.3937, 0.9198], ["Gd", "1a", 0.0043, 0.467, 0.3915], ["Gd", "1a", 0.4991, 0.8487, 0.6201], ["Gd", "1a", 0.5025, 0.7726, 0.1497], ["Gd", "1a", 0.5049, 0.2437, 0.5439], ["Al", "1a", 0.4249, 0.2885, 0.1029], ["Al", "1a", 0.9251, 0.9563, 0.4381], ["Cr", "1a", 0.3257, 0.6232, 0.7759], ["Cr", "1a", 0.8252, 0.6262, 0.774], ["S", "1a", 0.06, 0.7206, 0.012], ["S", "1a", 0.0844, 0.7536, 0.6733], ["S", "1a", 0.102, 0.3841, 0.6348], ["S", "1a", 0.2696, 0.1433, 0.8634], ["S", "1a", 0.2734, 0.1956, 0.2507], ["S", "1a", 0.2749, 0.5281, 0.197], ["S", "1a", 0.2873, 0.9531, 0.4358], ["S", "1a", 0.5611, 0.8621, 0.9115], ["S", "1a", 0.5828, 0.4864, 0.8681], ["S", "1a", 0.602, 0.5213, 0.5353], ["S", "1a", 0.7698, 0.7171, 0.3478], ["S", "1a", 0.7734, 0.0522, 0.2929], ["S", "1a", 0.7751, 0.1006, 0.6777], ["S", "1a", 0.7872, 0.2871, 0.1024]], "relaxed_in": "r²SCAN", "starting_structure": "a calculated one from the Open Quantum Materials Database"}, "values": {"conductivity_W_per_m_K": 0.75, "conductivity_by_axis_W_per_m_K": {"a": 0.88, "b": 0.67, "c": 0.68}, "isotopically_pure_conductivity_W_per_m_K": 0.75, "conductivity_in_100_nm_grains_W_per_m_K": 0.67, "conductivity_by_axis_within_one_100_nm_grain_W_per_m_K": {"a": 0.76, "b": 0.61, "c": 0.61}, "frequency_below_which_heat_is_carried_in_100_nm_grains_cm-1": {"50%": 35, "90%": 89}, "percent_of_heat_by_the_lowest_three_branches_in_100_nm_grains": 78, "lattice_thermal_diffusivity_mm2_per_s": 0.39, "isochoric_heat_capacity_MJ_per_m3_K": 1.92, "heat_carriers": {"median_free_path_nm": 16, "median_speed_km_per_s": 2.4, "median_lifetime_ps": 6.2, "percent_of_heat_capacity_that_carries_half_the_heat": 0.3}, "frequency_below_which_heat_is_carried_cm-1": {"50%": 35, "90%": 76}, "percent_of_heat_by_frequency_cm-1": {"0 to 20": 4, "20 to 40": 62, "40 to 60": 19, "60 to 80": 6, "80 to 100": 2, "100 to 120": 2, "over 120": 5}, "percent_of_heat_by_branch": {"1": 25, "2": 28, "3": 29, "4": 2, "5": 1, "6": 1, "7 to 72": 13}, "modes_that_carry_the_most_heat": [{"branch": 3, "at": "q = (1/9, 0, 0)", "equivalent_wavevectors": 2, "frequency_cm-1": 27, "speed_km_per_s": 4.3, "lifetime_ps": 21, "percent_of_heat": 9.6}, {"branch": 3, "at": "q = (0, 1/5, 0)", "equivalent_wavevectors": 2, "frequency_cm-1": 35, "speed_km_per_s": 3.7, "lifetime_ps": 8.4, "percent_of_heat": 3.6}, {"branch": 3, "at": "q = (0, 0, 1/5)", "equivalent_wavevectors": 2, "frequency_cm-1": 35, "speed_km_per_s": 3.8, "lifetime_ps": 7.9, "percent_of_heat": 3.5}, {"branch": 3, "at": "q = (0, 1/5, −1/5)", "equivalent_wavevectors": 2, "frequency_cm-1": 35, "speed_km_per_s": 3.7, "lifetime_ps": 7.8, "percent_of_heat": 3.4}, {"branch": 2, "at": "q = (0, 0, 1/5)", "equivalent_wavevectors": 2, "frequency_cm-1": 21, "speed_km_per_s": 2.5, "lifetime_ps": 12, "percent_of_heat": 2.4}, {"branch": 2, "at": "q = (0, 1/5, −1/5)", "equivalent_wavevectors": 2, "frequency_cm-1": 22, "speed_km_per_s": 2.6, "lifetime_ps": 11, "percent_of_heat": 2.3}, {"branch": 2, "at": "q = (1/9, 0, 0)", "equivalent_wavevectors": 2, "frequency_cm-1": 17, "speed_km_per_s": 2.7, "lifetime_ps": 13, "percent_of_heat": 2.3}, {"branch": 2, "at": "q = (0, 1/5, 0)", "equivalent_wavevectors": 2, "frequency_cm-1": 22, "speed_km_per_s": 2.6, "lifetime_ps": 10, "percent_of_heat": 2.2}], "heat_capacity_weighted_anharmonic_linewidth_percent_of_frequency": 6.7, "cubic_forces_at_classical_thermal_displacements_percent_of_harmonic": 25, "four_phonon_percent_of_heat_carrying_phonons_scattering": 9, "tunnelling_percent_of_conductivity": 40}, "ground_state": {"method": "r²SCAN", "program": "dft", "energy_above_hull_meV_per_atom": 4, "magnetic_order": "ferrimagnetic", "kind_of_order_is_decided_in_this_method": false}, "notes_on_the_results": {"notes": ["The conductivity would be 6% higher without four-phonon scattering, and unchanged in the relaxation-time approximation.", "Our own correction for the longest sound waves, which phono3py's mesh samples poorly, gives 13% of the conductivity.", "The grains' walls are taken to scatter every phonon. The conductivity in grains includes 0.30 W/(m K) of tunnelling, which was calculated again with the walls' scattering added to the modes' widths. The values by axis within one grain include tunnelling.", "Tunnelling isn't calculated again for the mean values without four-phonon scattering and with one isotope of each element, but is held at 0.30 W/(m K).", "By the fitted force constants, the lowest optical mode at Γ is 49 cm⁻¹, with 88% of its kinetic energy on Gd (16% on Gd4 and 16% on Gd1) and 12% on S; and the lowest mode of the waves that double the cell, at q = (0, 1/2, 1/2), is 42 cm⁻¹, with 78% of its kinetic energy on Gd (27% on Gd3 and 19% on Gd1) and 19% on S. A mode can be low because its atoms are heavy, so these shares needn't show which atom is held most loosely.", "At 600 K its phonons are strongly damped. Heat then also shifts their frequencies, which is left out, and can change the value by a third or more.", "A separate calculation of its harmonic spectrum, by frozen waves, found no imaginary mode at its own wavevectors.", "The remaining notes are on the crystal's structure and ground state.", "The crystal's relaxation began in space group P6_3 with 24 atoms in the primitive cell, and didn't keep that symmetry.", "The magnetic order is undecided, since the runs disagree on how the lowest states rank.", "Against the structure on which the magnetic orders were first compared, the lowest one's relaxation strains the crystal by up to 1.2% and shifts atoms by up to 0.14 Å.", "Without a U, the gap in r²SCAN of a compound with moments on an open d shell can be several times too narrow."]}, "run_times": {"this_property": ["Drawing of randomly displaced supercells: 5 s on 4 vCPUs (AMD EPYC).", "r²SCAN single point, 300 runs (spin-polarised): from 24 s (72 atoms, 3 k-points) to 4.8 min (120 atoms, 12 k-points) on 16 vCPUs, summing to 5.6 h.", "PBEsol+U single point, 4 runs (24 atoms, spin-polarised): from 19 s (24 k-points) to 70 s (96 k-points) on 16 vCPUs (AMD EPYC), summing to 2.9 min.", "PBEsol+U single point, 2 runs (24 atoms, 12 k-points, spin-polarised, light settings): 25 to 26 s each on 4 vCPUs (AMD EPYC).", "PBEsol+U search for the lowest filling of the orbitals, 2 runs (24 atoms, 8 k-points, spin-polarised, light settings): 44 s to 2.2 min each on 4 vCPUs (AMD EPYC).", "PBEsol+U relaxation (24 atoms, 45 k-points, spin-polarised, 7 steps): 1.9 min on 16 vCPUs (AMD EPYC).", "PBEsol+U single point with band energies, 3 runs (24 atoms, 96 k-points, spin-polarised): from 74 s (bands at 30 k-points) to 2.2 min (bands at 187 k-points) on 16 vCPUs (AMD EPYC), summing to 5.0 min.", "PBEsol+U DFPT permittivity and Born charges with their ground state (24 atoms, 96 k-points, further k-points of its own for the field's response, spin-polarised): 7.7 min on 16 vCPUs (AMD EPYC).", "phono3py and FourPhonon, phonon Boltzmann transport with three-phonon scattering and randomly sampled four-phonon processes, after a fit of force constants to given forces (24 atoms, 225 three-phonon q-points): 1.8 h on 16 vCPUs (AMD EPYC).", "Together these used 122 vCPU-hours."]}}